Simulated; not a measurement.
{"formula": "SrNi2Cu3", "space_group": "P6/mmm", "property": "plasma frequency and Fermi velocity", "method": {"name": "r²SCAN", "program": "The DFT code and BoltzTraP2 26.3.1", "known_error": "In our tests on 28 metals, its plasma frequencies missed the measured ones by 13% in the median and were mostly too high, most of all in the magnets Fe and FeSn, at 1.7 and 2.6 times the measured."}, "notes": ["BoltzTraP2 interpolated the bands from 444 irreducible k-points. The sums over the Fermi surface are at 300 K, without spin–orbit coupling. The plasma frequency is Drude's, unscreened. All electrons are taken to have one mean free path λ, which isn't calculated. Correlations that make electrons heavier are left out."], "structure": {"cell": {"a": 5.105, "c": 3.945}, "sites": [["Sr", "1a", 0, 0, 0], ["Ni", "2c", "1/3", "2/3", 0], ["Cu", "3g", 0.5, 0, 0.5]], "relaxed_in": "r²SCAN", "starting_structure": "a calculated one from the Open Quantum Materials Database"}, "values": {"plasma_frequency_eV": 4.37, "rms_fermi_velocity_1e5_m_per_s": 5.01, "resistivity_times_mean_free_path_1e-16_ohm_m2": 13.7, "lowest_plasma_frequency_eV": 4.36, "highest_plasma_frequency_eV": 4.38, "resistivity_times_mean_free_path_along_best_axis_1e-16_ohm_m2": 13.6, "resistivity_times_mean_free_path_along_worst_axis_1e-16_ohm_m2": 14.1}, "ground_state": {"method": "r²SCAN", "program": "dft", "energy_above_hull_meV_per_atom": 37, "magnetic_order": "none"}, "notes_on_the_results": {"notes": ["The plasma frequency is 4.36 eV in the ab plane and 4.38 along c, with a root mean square of 4.37. On their own k-mesh, these sums have 0.43 states per eV and atom at the Fermi level.", "The resistivity times λ is 13.6 × 10⁻¹⁶ Ω m² in the ab plane and 14.1 along c, with a harmonic mean of 13.7."]}, "run_times": {"this_property": ["r²SCAN single point with band energies, 4 runs (6 atoms, 640 k-points): from 14 s (bands at 84 k-points) to 29 s (bands at 320 k-points) on 4 vCPUs (AMD EPYC), summing to 86 s.", "r²SCAN single point with band energies (6 atoms, 640 k-points, bands at 444 k-points): 8 s on 16 vCPUs (AMD EPYC).", "BoltzTraP2, band interpolation and Boltzmann transport, 3 runs (6 atoms, 5 bands): from 10 s (84 irreducible k-points) to 14 s (444 irreducible k-points) on 4 vCPUs (AMD EPYC), summing to 34 s.", "Together these used 10 vCPU-minutes."]}}